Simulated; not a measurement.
{"formula": "Ba2B6O9(OH)4", "space_group": "P2_1", "property": "the gap and the moments in a hybrid functional", "method": {"name": "a hybrid functional, starting from the crystal as relaxed in r²SCAN", "program": "dft", "settings": {"hybrid": "r2SCAN0"}, "run_in": "r²SCAN0", "as_run": ["The DFT code calculated the crystal as relaxed in r²SCAN, with no atom moved, in r²SCAN0, which has 25% exact exchange at every range, with the rest of exchange and correlation from r²SCAN."], "in_general": "Bands and any moments are made self-consistent in the hybrid from the ground state's magnetic order, with atoms held and without spin–orbit coupling. The less a crystal screens, the more exact exchange it needs. In our tests against 125 nonmagnetic solids' measured gaps, HSE06 was mostly nearer where PBE0 gave under 5 eV, which averaged 0.5 too wide. PBE0 was nearer above. Beyond 6.5 eV both fell short. The DFT code gives the levels and the moments, and our own scripts find the band edges among them."}, "notes": ["The DFT code calculated the crystal as relaxed in r²SCAN, with no atom moved, in r²SCAN0, which has 25% exact exchange at every range, with the rest of exchange and correlation from r²SCAN."], "values": {"band_gap_by_r²SCAN0_in_eV": 8.32}, "structure": {"cell": {"a": 6.837, "b": 8.721, "c": 8.474, "beta": 100.68}, "sites": [["Ba", "2a", 0.1952, 0, 0.2822], ["Ba", "2a", 0.2458, 0.1397, 0.7638], ["H", "2a", 0.184, 0.8017, 0.6051], ["H", "2a", 0.3228, 0.5477, 0.7381], ["H", "2a", 0.3789, 0.8387, 0.0062], ["H", "2a", 0.4416, 0.2692, 0.2095], ["B", "2a", 0.0721, 0.3544, 0.0574], ["B", "2a", 0.0955, 0.3638, 0.3667], ["B", "2a", 0.1403, 0.6344, 0.0527], ["B", "2a", 0.355, 0.5699, 0.4089], ["B", "2a", 0.367, 0.463, 0.9636], ["B", "2a", 0.4577, 0.2935, 0.4526], ["O", "2a", 0.0083, 0.5158, 0.0344], ["O", "2a", 0.0375, 0.2944, 0.2075], ["O", "2a", 0.063, 0.7747, 0.0794], ["O", "2a", 0.0823, 0.8736, 0.5573], ["O", "2a", 0.162, 0.5273, 0.3614], ["O", "2a", 0.2507, 0.2705, 0.4657], ["O", "2a", 0.2669, 0.465, 0.7924], ["O", "2a", 0.2802, 0.337, 0.039], ["O", "2a", 0.3351, 0.6137, 0.0411], ["O", "2a", 0.4087, 0.7232, 0.4078], ["O", "2a", 0.4171, 0.9459, 0.0173], ["O", "2a", 0.4879, 0.721, 0.6908], ["O", "2a", 0.4973, 0.962, 0.5481]], "relaxed_in": "r²SCAN", "starting_structure": "a measured one from the Crystallography Open Database"}, "notes_on_the_results": {"notes": ["Band gap (r²SCAN0): 8.32 eV, direct, at Γ. r²SCAN's own gap is 6.06 eV, and direct."]}, "run_times": {"this_calculation": ["r²SCAN0 single point with band energies (50 atoms, 12 k-points, bands at 7 k-points): 2.8 min on 16 vCPUs (AMD EPYC)."]}}